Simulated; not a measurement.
{"formula": "PbPuTiO6", "space_group": "P-31c", "property": "refractive index and optical absorption", "method": {"name": "r²SCAN by independent particles, moved to HSE06's gap, without excitons, local fields, phonons or spin–orbit coupling", "program": "dft", "known_error": "In our test on PbTe, whose gap spin–orbit coupling nearly closes, this method falsely made it a solar cell of 28% efficiency."}, "notes": ["Spin–orbit coupling, which is left out, splits a partly filled f shell, and may change the gap and this spectrum markedly.", "The onsets share the error of HSE06's gap. We have no test on such magnets, and in our tests on four magnetic dioxides of actinides HSE06 missed the measured gap by 0.3 eV on average.", "The remaining notes are on the crystal's structure and ground state.", "A partly filled 5f shell has several states in r²SCAN, and a calculation can end in one that is up to 0.1 eV per atom above the lowest, with another gap and another ranking of the magnetic orders.", "r²SCAN puts the filled 5f levels of plutonium too high and the empty ones too low, so the real gap may be much wider than r²SCAN's, as it was by 1.5 to 2 eV in our tests of three dioxides.", "With spin–orbit coupling a gap in r²SCAN is usually too narrow, so it needn't be nearer the real one than the gap without.", "r²SCAN can choose the wrong magnetic order, or give one to a crystal that really has none."], "caution": "Some of these results are doubtful; see the notes after them.", "values": {"refractive_index_at_long_wavelengths": 2.31, "electronic_permittivity": 5.34, "refractive_index_at_589_nm": 2.47, "refractive_index_at_589_nm_by_polarisation": {"across c": 2.58, "along c": 2.24}, "birefringence_at_long_wavelengths": 0.249, "birefringence_at_589_nm": 0.341, "abbe_number": null, "onset_of_direct_absorption_at_1_per_μm_eV": 2.45, "onset_above_band_gap_eV": 0.45, "onset_of_direct_absorption_at_10_per_μm_eV": 2.95, "direct_absorption_at_589_nm_per_μm": 0, "efficiency_of_an_ideal_solar_cell_0.5_μm_thick_by_direct_absorption_percent": 12.5}, "structure": {"cell": {"a": 5.409, "c": 10.518}, "sites": [["Pb", "2b", 0, 0, 0], ["Pu", "2c", "1/3", "2/3", 0.25], ["Ti", "2d", "2/3", "1/3", 0.25], ["O", "12i", 0.0121, 0.3821, 0.6472]], "relaxed_in": "r²SCAN", "starting_structure": "a calculated one from the Alexandria database"}, "ground_state": {"method": "r²SCAN", "program": "dft", "energy_above_hull_meV_per_atom": 95, "magnetic_order": "ferromagnetic", "kind_of_order_is_decided_in_this_method": false}, "notes_on_the_results": {"notes": ["Spin–orbit coupling takes much of r²SCAN's gap, so this spectrum, which lacks it, may be far from the real one.", "Every transition is moved up by 1.74 eV, which makes the least direct gap 2.18 eV, as in HSE06. The band gap in HSE06 is 2.00 eV, and without a phonon or the flip of a spin nothing is absorbed between the two.", "The transition across r²SCAN's least direct gap, at Γ, is forbidden or nearly so: its Kane energy 2|p|²/m is under 0.01 eV. No transition at that point up to 3.0 eV higher has a mean Kane energy of 1 eV.", "Some polarisation reaches 1 per μm at 2.30 eV, and at 2.57 eV all of them do, a spread of 0.26 eV. By axis, it is first reached at 2.30 eV across c and 2.57 eV along c.", "Up to 9 eV, the mean ε₂, smoothed by 0.1 eV, has 5 peaks, of which the lowest in energy and the most prominent are 2.2 at 3.1 eV, 6.3 at 5.5 eV, 6.1 at 6.2 eV and 6.1 at 8.7 eV.", "The mean index rises by 0.2332 from 656 to 486 nm, for an Abbe number of 6.3, which doesn't count, since the crystal absorbs at or near those wavelengths.", "Sunlight (AM1.5G) offers 14.5 mA/cm² above the band gap of 2.00 eV, of which a film 500 nm thick on a mirror, with no reflection at its front, absorbs 8.1 by direct transitions. With only the radiative loss of a perfect absorber with that gap, a film's efficiency would be 12.5%. That is as uncertain as the absorption near the edge.", "The shift exceeds the gap that it corrects, so the strength of the absorption near the edge is uncertain. Where that absorption is strong, the index is uncertain too, even at long wavelengths. In a magnet one shift for all transitions is crude, and those within an ion's own shell, which colour many such crystals, are missing. With Pb and Pu, spin–orbit coupling could lower the edge by anything from almost nothing to about 1.2 eV, and no value from this spectrum is corrected for that. If p, d or f levels of Pb and Pu form a band edge, spin–orbit coupling mixes them, which can brighten a weak or forbidden transition, though not one that parity forbids, and can shrink the spread between polarisations. r²SCAN misplaces the f levels of Pu, so the transitions from or to them are unreliable.", "The remaining notes are on the crystal's structure and ground state.", "The ground state's moments on plutonium are the spins alone, without the orbital moments that spin–orbit coupling brings. The real moments on plutonium, and their order, may be quite different, or they may vanish.", "The magnetic order is undecided, since the lowest states are too close to rank with confidence.", "The gap depends on the order: in r²SCAN and on the same k-points, another state, with opposed spins and no net moment, has a gap that is 0.07 eV wider."]}, "run_times": {"this_property": ["HSE06 single point with band energies, 2 runs (18 atoms, 32 k-points, bands at 2 k-points, spin-polarised): 4.7 to 6.4 min each on 16 vCPUs.", "PBEsol+U single point, 2 runs (18 atoms, 12 k-points, spin-polarised): 13 to 19 s each on 4 vCPUs (Intel Xeon).", "PBEsol+U search for the lowest filling of the orbitals (18 atoms, 12 k-points, spin-polarised, light settings): 2.6 min on 4 vCPUs (Intel Xeon).", "r²SCAN single point with independent-particle optics, 2 runs (18 atoms, 196 k-points, spin-polarised): 41 s (1 k-point for the optics, 56 empty bands) and 9.5 min (91 empty bands, k·p interpolation between the k-points) on 16 vCPUs (Intel Xeon).", "Together these used 5.9 vCPU-hours."]}}